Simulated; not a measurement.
{"material": "amorphous SiO₂/largely crystalline HfO₂ with an oxide layer of 50% Dy and 50% Sm", "family": "dipole layers between amorphous silica and largely crystalline hafnia", "design": {"dopant": "Dy", "codopant": "Sm", "share": 50}, "added_cations_1e14_per_cm2": {"Dy": 3.63, "Sm": 3.63}, "method": "Learned potentials made this structure. NEP89 quenched the two films, and PET-MAD relaxed them, and then, with every mass set to 25 u, melted the middle of the stack at 5000 K, held it at 3200 K for 4.5 ps, cooled it to 1400 K in 9 ps and then to 100 K, and relaxed it. r²SCAN in our DFT code at 500 eV (PAW, Γ point, dipole correction) then relaxed it for up to 12 steps, towards 0.12 eV/Å. Atoms tagged 0 stayed where the potentials put them, and those tagged 2 moved as one body. The undoped stacks' and crystalline oxides' values were calculated beforehand in our DFT code, with the same PAW files. A threshold shift is the vacuum step of a blank, which is the same stack with a layer of HfO₂, less this stack's. The learned potential is poor for open 4f shells, so it melted Y in place of Dy, and only the DFT relaxation tells the two apart. There Dy is trivalent, with its 4f electrons held in the core, so their levels are left out of the gap. The learned potential is poor for open 4f shells, so it melted Y in place of Sm, and only the DFT relaxation tells the two apart. There Sm is trivalent, with its 4f electrons held in the core, so their levels are left out of the gap.", "check_against_measurements": "This method missed its check: for six elements, differences between mean shifts were 0.32 V off, where 0.25 was allowed and predicting no change gives 0.44. That supports a large change's direction, and not its size. The other quantities are unchecked. Measured with Dy alone, in other stacks: about −0.25 V from a 1 nm cap, of which an unknown share reached the interface (Van Elshocht et al., Journal of Vacuum Science and Technology B 27, 209, 2009). No measured shift was compared for Sm.", "limits": "There is no silicon channel, gate metal or fixed charge, and the layer was put at the interface by hand. The potentials have no explicit long-range electrostatics. PET-MAD's energies favour large dipoles more than r²SCAN's do, so it probably exaggerates differences between layers. The slab's free faces can set its gap. The melt's height is fixed by an assumed volume for each oxide, which the added thickness mostly repeats.", "note": "This is one small glass. Its step scatters from glass to glass by 0.6 to 1.2 V, depending on the layer, so only the mean of many is a prediction. A state's shares are as our DFT code divides it among the atoms, and another division would give other shares.", "caution": "Some of these results are doubtful; see the notes after them.", "zero_of_the_shifts": "The blank only adds HfO₂ to HfO₂, which should shift nothing, yet its vacuum step lies 0.26 ± 0.05 V from that of the stack with no layer, for an unknown cause. So the zero of these shifts is unsure by about that much, and those from the blank were mostly more negative than the measured ones.", "threshold_shift_of_all_cells_V": {"mean": -0.524, "standard_error": 0.077, "cells": 128, "mean_from_the_stack_with_no_layer": -0.259}, "r2SCAN": {"vacuum_step_hafnia_less_silica_eV": -1.102, "slab_gap_eV": 4.381, "highest_filled_state_shares": {"O": 0.95, "Si": 0.02, "Hf": 0.01, "Dy": 0.0, "Sm": 0.02}, "lowest_empty_state_shares": {"O": 0.54, "Si": 0.02, "Hf": 0.26, "Dy": 0.08, "Sm": 0.1}, "threshold_shift_V": -0.506, "largest_force_left_eV_per_angstrom": 0.447, "dopants": {"Dy": {"effective_coordination_number": 4.72, "oxygen_bond_angstrom": 2.231, "share_of_its_oxygens_on_Si": 0.35, "share_of_its_oxygens_on_Hf": 0.53}, "Sm": {"effective_coordination_number": 5.07, "oxygen_bond_angstrom": 2.332, "share_of_its_oxygens_on_Si": 0.64, "share_of_its_oxygens_on_Hf": 0.21}}, "Si_O_Si_bridges": 42, "oxygens_on_one_Si": 12, "O_O_bonds": 0}, "structure_from_the_learned_potentials": {"cell_angstrom": [10.5, 10.5, 29.0], "elements": "O O O Si O Si O Si O O O Si Si O Si O Si O O Si O O O Si Si O O O Si Si O Si O Si O Si O Si O Si O O Si O Si O O O O Si O O O O O O O O O O Si O Si O Si O O O O O Si O Hf Hf O Hf O O O O O O Hf O Hf Hf O Hf O Hf O O O O O Hf Hf Hf O O Hf O Hf O O O O Hf Hf O O O Hf O O O Hf O O Hf O O O Hf O O O O O O Hf O Hf O O O Hf O O Hf O O Hf O O O O O Dy Sm O Dy O O O Sm Dy O Sm O Sm Dy O O", "tags": "11101001101000111110100100000011100101010110010010110101001111001000111022211212212212111122111211121212112121212212112221222121211121221212122111111111111111111111", "positions_angstrom": [[2.309, 5.563, 9.583], [3.41, 3.306, 12.564], [5.069, 0.095, 9.728], [3.048, 6.274, 8.314], [7.799, 6.012, 11.64], [3.704, 4.766, 5.849], [3.866, 1.414, 7.36], [1.891, 2.797, 12.238], [0.579, 9.231, 12.076], [5.513, 8.206, 5.234], [4.651, 2.493, 18.185], [8.765, 9.824, 6.167], [5.03, 0.634, 8.176], [2.208, 0.648, 5.41], [1.886, 10.114, 11.585], [5.753, 9.492, 11.979], [5.636, 7.152, 8.852], [7.849, 9.938, 10.577], [8.389, 1.791, 9.731], [8.962, 6.721, 6.358], [4.842, 0.398, 13.936], [8.94, 5.704, 7.638], [10.147, 10.12, 5.323], [4.593, 9.569, 13.114], [7.987, 1.631, 8.154], [7.657, 6.452, 5.388], [0.04, 3.918, 8.795], [5.44, 9.821, 7.285], [5.764, 9.775, 5.678], [8.961, 4.293, 8.434], [1.823, 1.182, 12.031], [6.211, 9.668, 10.476], [10.297, 0.211, 9.73], [3.611, 1.467, 5.759], [2.461, 5.691, 5.246], [3.943, 6.812, 14.108], [8.666, 0.412, 7.357], [9.01, 0.598, 10.597], [1.766, 6.825, 7.493], [0.774, 9.572, 9.038], [6.324, 6.992, 7.432], [7.944, 4.39, 9.706], [4.767, 4.216, 12.812], [6.371, 1.542, 8.226], [6.106, 6.777, 5.826], [8.79, 9.471, 14.176], [8.414, 3.063, 7.504], [5.112, 5.533, 5.423], [0.056, 8.184, 9.347], [1.471, 6.856, 5.884], [6.352, 8.282, 9.694], [9.253, 0.925, 12.166], [4.819, 0.511, 5.082], [5.478, 3.682, 14.141], [8.879, 8.308, 6.763], [5.75, 5.819, 9.735], [3.632, 4.993, 7.47], [3.628, 3.132, 5.437], [3.127, 9.487, 12.422], [2.107, 9.844, 9.979], [9.284, 0.463, 13.754], [4.767, 8.203, 13.976], [1.202, 9.896, 5.829], [1.726, 8.403, 5.349], [6.843, 5.093, 10.699], [1.096, 9.805, 7.433], [4.09, 7.516, 8.513], [7.354, 10.024, 5.35], [5.907, 4.088, 11.597], [1.467, 3.42, 10.817], [0.969, 4.685, 9.958], [10.402, 6.494, 5.616], [4.207, 9.415, 23.484], [9.464, 9.41, 23.496], [5.354, 0.662, 23.918], [3.267, 9.372, 19.745], [1.842, 4.19, 20.141], [0.428, 2.41, 22.099], [1.811, 9.451, 18.254], [5.68, 5.914, 22.098], [5.35, 4.165, 23.913], [4.319, 0.653, 19.941], [4.203, 5.911, 23.483], [8.21, 2.41, 21.913], [5.831, 0.718, 18.485], [1.545, 0.662, 22.381], [7.084, 4.172, 20.304], [0.583, 7.735, 18.432], [0.943, 4.136, 16.488], [8.534, 5.831, 19.794], [0.431, 9.412, 22.1], [8.205, 5.914, 21.912], [1.811, 0.626, 20.276], [7.133, 2.474, 18.319], [4.361, 4.168, 20.088], [1.54, 7.661, 22.377], [5.844, 4.128, 18.686], [3.266, 2.408, 19.773], [7.097, 7.541, 20.106], [2.914, 0.667, 23.856], [0.61, 0.64, 18.658], [0.107, 7.656, 23.911], [3.314, 5.975, 19.789], [5.35, 7.662, 23.914], [7.42, 5.469, 18.131], [9.616, 4.053, 19.972], [8.168, 0.662, 23.874], [5.901, 7.704, 18.407], [4.204, 2.411, 23.485], [7.073, 0.715, 20.25], [2.953, 5.908, 21.894], [8.348, 1.576, 14.519], [1.541, 4.16, 22.378], [2.959, 9.423, 21.896], [7.162, 9.518, 18.428], [5.685, 9.415, 22.104], [8.464, 2.372, 19.778], [1.87, 2.269, 18.32], [2.91, 4.163, 23.852], [9.462, 2.408, 23.495], [0.425, 5.909, 22.095], [9.622, 7.699, 19.866], [8.165, 7.662, 23.869], [6.795, 4.162, 22.395], [0.107, 4.159, 23.913], [9.894, 2.298, 18.014], [2.957, 2.41, 21.895], [9.969, 5.83, 18.237], [2.911, 7.664, 23.846], [9.64, 0.658, 20.054], [8.517, 9.428, 19.84], [2.317, 7.168, 14.153], [9.459, 5.908, 23.494], [4.691, 9.342, 18.184], [8.164, 4.161, 23.869], [8.214, 9.42, 21.913], [0.608, 4.006, 18.506], [0.111, 0.659, 23.916], [1.821, 7.682, 20.2], [6.799, 0.663, 22.398], [6.381, 0.564, 16.52], [5.684, 2.412, 22.105], [6.794, 7.663, 22.396], [2.037, 6.135, 18.188], [0.255, 7.43, 16.301], [10.498, 5.606, 10.883], [4.315, 5.79, 12.883], [9.759, 9.564, 17.999], [10.302, 2.743, 15.296], [2.073, 5.912, 16.022], [4.853, 5.909, 18.296], [7.988, 9.623, 16.349], [4.122, 6.069, 15.521], [0.762, 3.341, 13.335], [9.91, 6.922, 13.281], [0.541, 8.488, 14.185], [8.731, 6.072, 16.373], [8.996, 4.48, 14.928], [9.583, 7.634, 11.134], [4.391, 7.677, 20.024], [9.461, 4.932, 12.814], [6.133, 1.791, 14.764], [7.206, 7.657, 16.64], [0.218, 0.584, 14.535]]}, "structure_after_r2SCAN": {"cell_angstrom": [10.5, 10.5, 29.0], "elements": "O O O Si O Si O Si O O O Si Si O Si O Si O O Si O O O Si Si O O O Si Si O Si O Si O Si O Si O Si O O Si O Si O O O O Si O O O O O O O O O O Si O Si O Si O O O O O Si O Hf Hf O Hf O O O O O O Hf O Hf Hf O Hf O Hf O O O O O Hf Hf Hf O O Hf O Hf O O O O Hf Hf O O O Hf O O O Hf O O Hf O O O Hf O O O O O O Hf O Hf O O O Hf O O Hf O O Hf O O O O O Dy Sm O Dy O O O Sm Dy O Sm O Sm Dy O O", "tags": "11101001101000111110100100000011100101010110010010110101001111001000111022211212212212111122111211121212112121212212112221222121211121221212122111111111111111111111", "positions_angstrom": [[2.342, 5.53, 9.581], [3.483, 3.298, 12.457], [5.097, 0.076, 9.714], [3.048, 6.274, 8.314], [7.787, 5.94, 11.658], [3.704, 4.766, 5.849], [3.866, 1.414, 7.36], [2.033, 2.603, 12.112], [0.886, 9.02, 12.008], [5.513, 8.206, 5.234], [5.039, 1.76, 17.569], [8.765, 9.824, 6.167], [5.03, 0.634, 8.176], [2.208, 0.648, 5.41], [2.137, 9.906, 11.431], [6.091, 9.908, 12.014], [5.629, 7.12, 8.869], [7.953, 9.875, 10.288], [8.452, 1.784, 9.716], [8.962, 6.721, 6.358], [4.681, 0.37, 13.956], [8.94, 5.704, 7.638], [10.147, 10.12, 5.323], [4.808, 9.608, 12.999], [7.987, 1.631, 8.154], [7.657, 6.452, 5.388], [0.04, 3.918, 8.795], [5.44, 9.821, 7.285], [5.764, 9.775, 5.678], [8.961, 4.293, 8.434], [2.113, 1.003, 11.812], [6.3, 9.708, 10.432], [10.454, 0.251, 9.631], [3.611, 1.467, 5.759], [2.461, 5.691, 5.246], [4.432, 6.803, 13.996], [8.666, 0.412, 7.357], [9.117, 0.522, 10.439], [1.766, 6.825, 7.493], [0.785, 9.476, 9.0], [6.324, 6.992, 7.432], [8.017, 4.361, 9.746], [4.948, 4.01, 12.769], [6.371, 1.542, 8.226], [6.106, 6.777, 5.826], [8.97, 8.838, 13.368], [8.414, 3.063, 7.504], [5.112, 5.533, 5.423], [-0.097, 8.195, 9.358], [1.471, 6.856, 5.884], [6.237, 8.202, 9.872], [9.416, 0.74, 12.02], [4.819, 0.511, 5.082], [5.513, 3.372, 14.116], [8.879, 8.308, 6.763], [5.779, 5.743, 9.703], [3.632, 4.993, 7.47], [3.628, 3.132, 5.437], [3.479, 9.31, 12.118], [2.199, 9.623, 9.824], [9.364, -0.084, 13.435], [5.19, 8.198, 13.704], [1.202, 9.896, 5.829], [1.726, 8.403, 5.349], [6.857, 5.032, 10.694], [1.096, 9.805, 7.433], [4.09, 7.516, 8.513], [7.354, 10.024, 5.35], [6.052, 3.879, 11.531], [1.473, 3.345, 10.785], [1.012, 4.647, 9.939], [10.402, 6.494, 5.616], [4.632, 8.67, 22.957], [9.889, 8.665, 22.969], [5.779, -0.083, 23.391], [3.666, 8.615, 19.224], [2.266, 3.432, 19.675], [0.853, 1.665, 21.573], [2.197, 8.729, 17.766], [6.104, 5.169, 21.572], [5.775, 3.42, 23.386], [4.692, -0.067, 19.433], [4.628, 5.167, 22.957], [8.635, 1.665, 21.386], [6.177, -0.08, 18.023], [1.97, -0.083, 21.855], [7.497, 3.408, 19.765], [0.978, 6.998, 18.011], [1.092, 3.579, 16.025], [8.872, 5.148, 19.263], [0.856, 8.667, 21.574], [8.63, 5.169, 21.386], [2.203, -0.076, 19.734], [7.524, 1.724, 17.711], [4.788, 3.373, 19.583], [1.965, 6.916, 21.851], [6.25, 3.386, 18.173], [3.636, 1.676, 19.231], [7.471, 6.807, 19.529], [3.339, -0.078, 23.33], [0.997, -0.071, 18.119], [0.532, 6.912, 23.384], [3.734, 5.195, 19.291], [5.774, 6.918, 23.388], [7.738, 4.814, 17.61], [10.002, 3.334, 19.432], [8.593, -0.082, 23.348], [6.258, 6.901, 17.772], [4.629, 1.667, 22.959], [7.48, -0.01, 19.721], [3.378, 5.164, 21.368], [8.312, 0.75, 14.372], [1.966, 3.415, 21.852], [3.384, 8.678, 21.37], [7.541, 8.797, 17.881], [6.11, 8.67, 21.578], [8.859, 1.65, 19.216], [2.224, 1.608, 17.785], [3.335, 3.418, 23.326], [9.887, 1.663, 22.969], [0.85, 5.164, 21.569], [10.012, 7.013, 19.435], [8.59, 6.918, 23.343], [7.22, 3.418, 21.868], [0.532, 3.414, 23.387], [10.243, 1.587, 17.461], [3.382, 1.665, 21.368], [10.303, 5.19, 17.79], [3.336, 6.919, 23.32], [10.039, -0.058, 19.504], [8.9, 8.708, 19.293], [2.783, 6.951, 13.887], [9.884, 5.163, 22.968], [5.067, 8.592, 17.706], [8.589, 3.416, 23.342], [8.639, 8.675, 21.387], [1.006, 3.393, 18.045], [0.536, -0.086, 23.39], [2.248, 6.924, 19.685], [7.224, -0.082, 21.872], [6.501, -0.314, 16.052], [6.109, 1.667, 21.579], [7.219, 6.918, 21.869], [2.371, 5.234, 17.747], [0.834, 6.692, 15.968], [10.572, 5.572, 10.883], [4.765, 5.638, 12.889], [10.139, 8.822, 17.468], [10.319, 2.111, 15.14], [2.558, 5.216, 15.483], [5.195, 5.1, 17.793], [8.211, 9.009, 15.78], [4.635, 6.246, 15.487], [0.89, 2.917, 13.252], [10.044, 6.254, 13.607], [0.891, 8.07, 14.112], [9.212, 5.498, 15.797], [8.929, 3.695, 14.638], [9.502, 7.58, 11.283], [4.784, 6.908, 19.474], [9.503, 4.394, 12.56], [6.213, 1.475, 14.878], [7.61, 6.988, 16.087], [0.196, -0.049, 14.42]]}, "notes_on_the_results": {"known_limit": "Where our DFT code holds a lanthanide's 4f shell in the core, it uses pslibrary's PAW files with an added f projector. That projector was set by agreement with VASP, so a repeat in VASP isn't wholly independent. "}, "run_times": ["melt and quench of 2 cells with the learned potential PET-MAD, 64 runs (164 atoms): 3,714 to 6,602 s each on 4 vCPUs (AMD EPYC).", "r²SCAN relaxation in our DFT code, 128 runs (164 atoms): 125 to 1,239 s each on 16 vCPUs (AMD EPYC, Intel Xeon).", "HSE06 single point in our DFT code, 4 runs (164 atoms): 522 to 854 s each on 16 vCPUs (AMD EPYC, Intel Xeon)."]}